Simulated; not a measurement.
{"film": "amorphous Ta₂O₅", "gas": "H₂", "bond": "Ta–O", "reaction": "Ta–O + H₂ → Ta–H + H–O", "method": "Plane-wave PAW DFT in VASP 6.6.1, at Γ, in fixed periodic cells with one molecule and no spin. The learned potential PET-MAD, with D3(BJ), proposed paths from each bond's roomiest sides, chose the bonds that DFT repeats, and chose the optimiser's steps. r²SCAN+rVV10 converged every minimum and saddle on its own forces at 400 eV, and relaxed down both sides of each saddle. Vibrations, and the energies that an outcome or a doubt quotes, are also at those settings. The other energies are single points at those structures, at 600 eV and with harder PAW datasets for most non-metals, in r²SCAN+rVV10, r²SCAN, rev-vdW-DF2 and PBE0-D3(BJ), of which the last three may prefer other structures. The top and the products were also tried as a triplet and with opposed spins, in r²SCAN+rVV10.", "cells": "The film is modelled by 6 periodic cells, with no surface, which were chosen from 8 for a low energy and a wide gap. First the learned potential PET-MAD-S 1.6 quenched them from the melt at a median of about 70 K/ps, with springs to keep hot anions from pairing. r²SCAN, in an earlier build of our DFT code, then aged each by keeping whichever of over 100 local disturbances lowered it, and r²SCAN+rVV10 relaxed it to zero stress. This record uses 3 of them, with their atoms relaxed again in VASP.", "atoms_in_a_cell": {"O": 75, "Ta": 30}, "check_against_measurements": "These reactions missed our check against the literature, which is thin, and covers only H₂O and H₂ at Si–O, Ge–O, Si–Si and Si–N. With zero-point energies, r²SCAN+rVV10's lowest energies of reaction were 0.5 to 1.6 eV under four measured enthalpies, in silica, a sodium silicate and amorphous silicon, with one sign right. That mean error of 1.1 eV, or 530% of their size, misses both our first mark of 35% and the looser 0.3 eV that replaced it. Looking afterwards, we found each measured value between our lowest and typical ones, so these quickly made cells' most strained bonds are probably weaker than those that such measurements see. Only two of three measured orders were right, as H₂ came out harder to free from silicon than from its nitride. Two barriers met their mark of 25% on average, which says little: H₂'s release from silicon was 36% too high, and SiO₂'s typical barrier for H₂O matched a value that a model only extrapolates from the growth of cracks.", "known_errors": "In 14 such reactions of small molecules, all four functionals put the top too low against CCSD(T), by 0.16 to 0.23 eV on average (12 to 18%). So their agreement doesn't bound the error, and a rate may be 10³ to 10⁴ times too high at 25 °C, though tunnelling would raise the true one. Their energies of reaction were 0.03 to 0.05 eV off (4 to 8%). At 26 bonds in films, none of them a sulphide or selenide, our second DFT code agreed in r²SCAN+rVV10 to about 0.01 eV (1 to 2%). So did a 2×2×2 mesh, but for In₂O₃ and silicon's Si–Si, where it was 0.05 to 0.08 eV higher (3 to 13%). The search can miss the molecule's lowest pose near a bond, which leaves a barrier too low. The rest is by the learned potential. In a cell twice as wide, tops moved by 0.05 eV on average (3%) and products by 0.08 eV (13%), mostly down. The choice of random bonds leaves a typical value unsure by about 0.2 eV (11% of a top, and 27% of an energy of reaction), and a lowest value depends on these cells' few most strained bonds. The search is less sure in a film with a metal. In three of six such cases, twice the effort found a top or products 0.3 to 0.4 eV lower (about half the lowest values' mean size). It moved medians by up to 0.4 eV (45% of their mean size) for H₂O, and by up to 1.9 eV (160%) for HBr in Al₂O₃, so a large molecule's typical values in a dense film mean little.", "definitions": "The molecule H–Y splits across one of the film's bonds M–X, to give M–Y and X–H. Here M is Ta, X is O, and Y is the molecule's other H. At a metal, Y usually ends among several cations, of which M is only one and needn't be the nearest, so a film's different bonds can give much the same products. H₂ might instead reduce the cations, with both H on O, which wasn't searched, and may end far lower. Energies over the free gas include the strain of making room in a cell of fixed volume, which a surface would spare, and which can outweigh the bonds' own energies in a dense film or for a large molecule. The molecule reacts alone, inside the film. A second molecule, a surface, a charge or a radical can lower the barrier greatly. Other reactions, as where H goes to an atom that isn't bonded to M, weren't searched, and may be easier or end lower. These products too may lie lower once they have moved further apart. The top is the path's highest saddle, and the barrier counts from the lowest minimum found before it, which is usually the intact molecule near the bond or bound to M. Its way through the film to that minimum isn't included, and may be the slower step. The potential also proposed other forms of the molecule and of the products near the path's two ends, and the ways between those and the path weren't followed. The energy of reaction is that of the products' lowest form found. Where the film relaxed lower once the gas was taken away, energies count from that. Rates are for one bond, by harmonic transition-state theory, with no tunnelling or back reaction. Only the molecule, M, X and X's own H vibrate, none more softly than 60 cm⁻¹. A prefactor goes with the barrier as given, and so holds the zero-point term. The rate at 1 bar is the rate once there times the chance that a molecule is there, in equilibrium with an ideal gas, and free energies have each gas at 1 bar. The film needn't last at these temperatures.", "search": "The cells have 522 such bonds. The potential searched 24 at random, and 24 more whose tops or products were their cell's lowest in a quicker look at the rest. At the random ones it found a saddle at 21 and products that didn't last at 3. Those counts aren't DFT's.", "summary_eV": {"the lowest top over the free gas": {"r²SCAN+rVV10": 0.65, "r²SCAN": 0.79, "rev-vdW-DF2": 0.71, "PBE0-D3(BJ)": 0.65, "note": "M and X stay bonded."}, "the barrier at the bond with the lowest top": {"r²SCAN+rVV10": 0.73, "r²SCAN": 0.74, "rev-vdW-DF2": 0.7, "PBE0-D3(BJ)": 0.76, "note": "M and X stay bonded."}, "the lowest energy of reaction": {"r²SCAN+rVV10": 0.17, "r²SCAN": 0.29, "rev-vdW-DF2": 0.24, "PBE0-D3(BJ)": 0.1, "note": "H₂ might instead reduce the cations, with both H on O, which wasn't searched, and may end far lower. M and X stay bonded."}, "a typical top over the free gas": {"r²SCAN+rVV10": 1.93, "r²SCAN": 2.06, "rev-vdW-DF2": 1.98, "PBE0-D3(BJ)": 1.84, "note": "It's over 3 bonds. M and X stay bonded at 3 of them. A doubt at one of them: The path's stretches weren't all joined by saddles' own descents, so it may have a further hump. A doubt at one of them: The path's own end is only 0.12 eV under its top, so the way on to the products' lowest form may pass higher. A doubt at one of them: The path's own end is only 0.13 eV under its top, so the way on to the products' lowest form may pass higher."}, "a typical barrier": {"note": "None is given at a metal, where it would mostly measure dragging a bound molecule from another cation to a crowded bond."}, "a typical energy of reaction": {"r²SCAN+rVV10": 1.31, "r²SCAN": 1.44, "rev-vdW-DF2": 1.31, "PBE0-D3(BJ)": 1.24, "note": "It's over 3 bonds. M and X stay bonded at 3 of them."}}, "methods_agree_on": {"the sign of the lowest energy of reaction": true, "the sign of a typical energy of reaction": true, "the order of the bonds' tops": true, "the order of their energies of reaction": true}, "bonds": [{"cell": 1, "atoms_M_and_X": [92, 23], "chosen_for": "being typical", "outcome": "The path has 2 saddles. On the way H rests on another atom than X. With the rest of the film held, the reacting atoms have no unstable vibration at the top, so their softest stands in for it, and any rate is rougher. M and X stay bonded in the products.", "over_the_free_gas_and_the_bare_film_eV": {"before the top": {"r²SCAN+rVV10": 0.79, "r²SCAN": 0.91, "rev-vdW-DF2": 0.9, "PBE0-D3(BJ)": 0.69}, "top": {"r²SCAN+rVV10": 1.6, "r²SCAN": 1.73, "rev-vdW-DF2": 1.65, "PBE0-D3(BJ)": 1.46}, "products": {"r²SCAN+rVV10": 1.38, "r²SCAN": 1.49, "rev-vdW-DF2": 1.4, "PBE0-D3(BJ)": 1.23}}, "barrier_eV": {"r²SCAN+rVV10": 0.81, "r²SCAN": 0.82, "rev-vdW-DF2": 0.75, "PBE0-D3(BJ)": 0.78}, "r²SCAN+rVV10": {"zero-point_energies_to_add_eV": {"before the top": 0.18, "top": 0.25, "products": 0.27}, "each_step's_start,_saddle_and_end_over_the_path's_start,_at_the_search's_settings,_eV": [[0.0, 0.82, 0.62], [0.37, 0.67, 0.6]], "bare_film": {"M's_neighbours_Å": "O 1.91, O 1.92, O 1.95, O 1.98, O 1.98, O 2.05", "X's_neighbours_Å": "Ta 1.85, Ta 1.95", "angles_at_X_from_M_degrees": [145], "distances_Å": {"M–X": 1.95}, "Bader_charges": {"M": 3.03, "X": -1.16}, "gap_at_Γ_eV": {"r²SCAN+rVV10": 3.7, "PBE0-D3(BJ)": 5.52}}, "before the top": {"distances_Å": {"M–X": 1.95, "M–Y": 3.32, "Y–H": 0.74, "X–H": 3.54}, "Bader_charges": {"M": 3.03, "X": -1.15, "Y": -0.06, "H": 0.06}, "Y's_neighbours_Å": "H 0.74", "gap_at_Γ_eV": {"r²SCAN+rVV10": 3.66, "PBE0-D3(BJ)": 5.48}}, "top": {"distances_Å": {"M–X": 1.98, "M–Y": 1.78, "Y–H": 1.67, "X–H": 2.69}, "Bader_charges": {"M": 2.88, "X": -1.15, "Y": -0.4, "H": 0.62}, "other_bonds_changed": {"made": {"O–H(H)": 1}}, "gap_at_Γ_eV": {"r²SCAN+rVV10": 2.51, "PBE0-D3(BJ)": 4.15}}, "products": {"distances_Å": {"M–X": 2.19, "M–Y": 1.9, "Y–H": 3.62, "X–H": 1.01}, "Bader_charges": {"M": 2.91, "X": -1.28, "Y": -0.41, "H": 0.67}, "Y's_neighbours_Å": "Ta 1.84, Ta 1.90", "other_bonds_changed": {"made": {"Ta–H(Y)": 1}}, "gap_at_Γ_eV": {"r²SCAN+rVV10": 3.11, "PBE0-D3(BJ)": 4.81}}, "atoms_about_M_at_the_top_Å": "Ta(M) 0.00 0.00 0.00; H(Y) 1.19 0.00 1.33; O 1.49 -1.02 -0.68; O(X) -1.60 1.02 0.55; O -0.51 -1.29 1.42; O -0.16 0.61 -1.94; O 0.82 1.85 0.32; O -1.27 -1.48 -0.83; H(H) 0.28 0.84 2.46; O -0.47 0.92 3.08; Ta 2.86 -1.52 0.53; O 1.66 -2.77 1.55; Ta -3.41 1.29 0.37; O -3.43 -1.03 1.01; O -3.58 0.18 -1.21; O 3.23 -0.44 2.00; O 1.08 -1.00 3.83; O -3.11 2.00 2.47; O -3.37 2.87 -0.62; Ta -1.46 2.66 3.52; Ta -0.41 -0.25 4.86; O 2.44 1.52 4.10; O 0.27 3.13 4.10", "rates": {"25 °C": {"log10_prefactor_per_s": 11.2, "log10_rate_once_there_per_s": -2.4, "log10_rate_at_1_bar_per_s": -23.9, "its_range_over_the_methods": [-26.0, -21.6], "free_energy_of_reaction_eV": 1.96}, "400 °C": {"log10_prefactor_per_s": 11.7, "log10_rate_once_there_per_s": 5.6, "log10_rate_at_1_bar_per_s": -7.3, "its_range_over_the_methods": [-8.2, -6.3], "free_energy_of_reaction_eV": 2.48}, "900 °C": {"log10_prefactor_per_s": 11.7, "log10_rate_once_there_per_s": 8.2, "log10_rate_at_1_bar_per_s": -1.7, "its_range_over_the_methods": [-2.3, -1.1], "free_energy_of_reaction_eV": 3.2}}}, "doubts": ["Some of these results are doubtful; see the notes after them."], "notes_on_the_results": {"doubts": ["The path's stretches weren't all joined by saddles' own descents, so it may have a further hump."]}}, {"cell": 1, "atoms_M_and_X": [97, 52], "chosen_for": "a low top", "outcome": "The path has one saddle. M and X stay bonded in the products.", "over_the_free_gas_and_the_bare_film_eV": {"before the top": {"r²SCAN+rVV10": 0.13, "r²SCAN": 0.24, "rev-vdW-DF2": 0.24, "PBE0-D3(BJ)": 0.05}, "top": {"r²SCAN+rVV10": 1.01, "r²SCAN": 1.13, "rev-vdW-DF2": 1.13, "PBE0-D3(BJ)": 0.93}, "products": {"r²SCAN+rVV10": 0.46, "r²SCAN": 0.59, "rev-vdW-DF2": 0.65, "PBE0-D3(BJ)": 0.29}}, "barrier_eV": {"r²SCAN+rVV10": 0.89, "r²SCAN": 0.89, "rev-vdW-DF2": 0.89, "PBE0-D3(BJ)": 0.88}, "r²SCAN+rVV10": {"zero-point_energies_to_add_eV": {"before the top": 0.18, "top": 0.14, "products": 0.23}, "top's_imaginary_wavenumber_with_the_rest_of_the_film_held_per_cm": 932, "bare_film": {"M's_neighbours_Å": "O 1.87, O 1.92, O 1.93, O 1.93, O 1.96", "X's_neighbours_Å": "Ta 1.92, Ta 1.96", "angles_at_X_from_M_degrees": [132], "distances_Å": {"M–X": 1.92}, "Bader_charges": {"M": 2.96, "X": -1.17}, "gap_at_Γ_eV": {"r²SCAN+rVV10": 3.7, "PBE0-D3(BJ)": 5.52}}, "before the top": {"distances_Å": {"M–X": 1.93, "M–Y": 2.11, "Y–H": 0.76, "X–H": 2.63}, "Bader_charges": {"M": 2.96, "X": -1.17, "Y": -0.06, "H": 0.09}, "Y's_neighbours_Å": "H 0.76, Ta 2.11", "gap_at_Γ_eV": {"r²SCAN+rVV10": 3.72, "PBE0-D3(BJ)": 5.54}}, "top": {"distances_Å": {"M–X": 2.19, "M–Y": 1.89, "Y–H": 1.02, "X–H": 1.22}, "Bader_charges": {"M": 2.89, "X": -1.19, "Y": -0.33, "H": 0.42}, "gap_at_Γ_eV": {"r²SCAN+rVV10": 3.15, "PBE0-D3(BJ)": 4.82}}, "products": {"distances_Å": {"M–X": 2.21, "M–Y": 1.75, "Y–H": 2.46, "X–H": 0.98}, "Bader_charges": {"M": 2.83, "X": -1.28, "Y": -0.38, "H": 0.64}, "Y's_neighbours_Å": "Ta 1.75", "gap_at_Γ_eV": {"r²SCAN+rVV10": 2.6, "PBE0-D3(BJ)": 4.25}}, "atoms_about_M_at_the_top_Å": "Ta(M) 0.00 0.00 0.00; O -1.75 -0.14 -0.54; H(Y) 1.04 0.52 -1.49; O -0.08 1.92 0.12; O -0.18 -0.30 1.90; O 0.53 -1.77 -0.66; H(H) 1.79 0.42 -0.80; O(X) 2.13 0.30 0.37; O 1.97 1.88 2.45; O 1.37 -0.16 -3.43; Ta 3.11 1.93 0.81; O 2.82 2.51 -0.95; O 3.80 -0.62 -2.19; O 1.18 3.03 -3.08", "rates": {"25 °C": {"log10_prefactor_per_s": 13.1, "log10_rate_once_there_per_s": -1.9, "log10_rate_at_1_bar_per_s": -12.0, "its_range_over_the_methods": [-14.0, -10.6], "free_energy_of_reaction_eV": 0.99}, "400 °C": {"log10_prefactor_per_s": 12.7, "log10_rate_once_there_per_s": 6.1, "log10_rate_at_1_bar_per_s": -1.8, "its_range_over_the_methods": [-2.7, -1.2], "free_energy_of_reaction_eV": 1.46}, "900 °C": {"log10_prefactor_per_s": 12.5, "log10_rate_once_there_per_s": 8.7, "log10_rate_at_1_bar_per_s": 1.7, "its_range_over_the_methods": [1.2, 2.0], "free_energy_of_reaction_eV": 2.09}}}}, {"cell": 2, "atoms_M_and_X": [91, 74], "chosen_for": "being typical", "outcome": "The path has one saddle. With the rest of the film held, the reacting atoms have no unstable vibration at the top, so their softest stands in for it, and any rate is rougher. The products' lowest form is 0.43 eV under the path's own end. M and X stay bonded in the products.", "over_the_free_gas_and_the_bare_film_eV": {"before the top": {"r²SCAN+rVV10": 0.53, "r²SCAN": 0.67, "rev-vdW-DF2": 0.6, "PBE0-D3(BJ)": 0.49}, "top": {"r²SCAN+rVV10": 1.87, "r²SCAN": 2.0, "rev-vdW-DF2": 1.93, "PBE0-D3(BJ)": 1.8}, "products": {"r²SCAN+rVV10": 1.33, "r²SCAN": 1.47, "rev-vdW-DF2": 1.34, "PBE0-D3(BJ)": 1.26}}, "barrier_eV": {"r²SCAN+rVV10": 1.34, "r²SCAN": 1.33, "rev-vdW-DF2": 1.33, "PBE0-D3(BJ)": 1.31}, "r²SCAN+rVV10": {"zero-point_energies_to_add_eV": {"before the top": 0.17, "top": 0.16, "products": 0.27}, "bare_film": {"M's_neighbours_Å": "O 1.87, O 1.93, O 2.01, O 2.05, O 2.11, O 2.21", "X's_neighbours_Å": "Ta 1.98, Ta 2.05, Ta 2.20", "angles_at_X_from_M_degrees": [108, 124], "distances_Å": {"M–X": 2.05}, "Bader_charges": {"M": 2.92, "X": -1.26}, "gap_at_Γ_eV": {"r²SCAN+rVV10": 3.69, "PBE0-D3(BJ)": 5.52}}, "before the top": {"distances_Å": {"M–X": 2.06, "M–Y": 3.39, "Y–H": 0.74, "X–H": 2.37}, "Bader_charges": {"M": 2.92, "X": -1.26, "Y": -0.02, "H": 0.02}, "Y's_neighbours_Å": "H 0.74", "gap_at_Γ_eV": {"r²SCAN+rVV10": 3.68, "PBE0-D3(BJ)": 5.51}}, "top": {"distances_Å": {"M–X": 2.39, "M–Y": 1.95, "Y–H": 1.07, "X–H": 1.13}, "Bader_charges": {"M": 2.85, "X": -1.25, "Y": -0.41, "H": 0.47}, "gap_at_Γ_eV": {"r²SCAN+rVV10": 3.39, "PBE0-D3(BJ)": 5.08}}, "products": {"distances_Å": {"M–X": 2.27, "M–Y": 1.87, "Y–H": 3.3, "X–H": 0.98}, "Bader_charges": {"M": 2.83, "X": -1.3, "Y": -0.43, "H": 0.64}, "Y's_neighbours_Å": "Ta 1.87, Ta 2.21", "gap_at_Γ_eV": {"r²SCAN+rVV10": 3.18, "PBE0-D3(BJ)": 4.84}}, "atoms_about_M_at_the_top_Å": "Ta(M) 0.00 0.00 0.00; O 1.83 0.51 0.10; O -0.20 0.18 -1.88; H(Y) -0.73 -1.21 1.34; O 0.03 2.08 -0.32; H(H) -0.70 -0.35 1.98; O -1.98 0.82 0.46; O -1.66 -1.37 -0.59; O 0.82 -2.19 -0.10; O(X) -0.29 0.66 2.28; O 1.48 -1.30 2.25; Ta -1.08 -3.13 0.03; Ta -2.08 1.90 2.28; O -0.93 3.24 1.78; Ta 0.96 -0.10 3.70; O -0.03 -3.70 1.66; O -2.73 0.10 3.01; O 2.29 1.37 3.07; O -2.47 -3.22 1.35; O -0.11 -1.33 4.55; O 0.35 1.32 4.90", "rates": {"25 °C": {"log10_prefactor_per_s": 12.8, "log10_rate_once_there_per_s": -9.9, "log10_rate_at_1_bar_per_s": -26.9, "its_range_over_the_methods": [-29.0, -25.6], "free_energy_of_reaction_eV": 1.9}, "400 °C": {"log10_prefactor_per_s": 12.4, "log10_rate_once_there_per_s": 2.4, "log10_rate_at_1_bar_per_s": -8.6, "its_range_over_the_methods": [-9.5, -8.0], "free_energy_of_reaction_eV": 2.41}, "900 °C": {"log10_prefactor_per_s": 12.2, "log10_rate_once_there_per_s": 6.4, "log10_rate_at_1_bar_per_s": -2.4, "its_range_over_the_methods": [-2.9, -2.0], "free_energy_of_reaction_eV": 3.1}}}, "doubts": ["Some of these results are doubtful; see the notes after them."], "notes_on_the_results": {"doubts": ["The path's own end is only 0.12 eV under its top, so the way on to the products' lowest form may pass higher."]}}, {"cell": 3, "atoms_M_and_X": [79, 35], "chosen_for": "a low top and low products", "outcome": "The path has one saddle. M and X stay bonded in the products.", "over_the_free_gas_and_the_bare_film_eV": {"before the top": {"r²SCAN+rVV10": -0.08, "r²SCAN": 0.04, "rev-vdW-DF2": 0.01, "PBE0-D3(BJ)": -0.11}, "top": {"r²SCAN+rVV10": 0.65, "r²SCAN": 0.79, "rev-vdW-DF2": 0.71, "PBE0-D3(BJ)": 0.65}, "products": {"r²SCAN+rVV10": 0.17, "r²SCAN": 0.29, "rev-vdW-DF2": 0.24, "PBE0-D3(BJ)": 0.1}}, "barrier_eV": {"r²SCAN+rVV10": 0.73, "r²SCAN": 0.74, "rev-vdW-DF2": 0.7, "PBE0-D3(BJ)": 0.76}, "r²SCAN+rVV10": {"zero-point_energies_to_add_eV": {"before the top": 0.14, "top": 0.09, "products": 0.24}, "top's_imaginary_wavenumber_with_the_rest_of_the_film_held_per_cm": 468, "bare_film": {"M's_neighbours_Å": "O 1.87, O 1.87, O 1.91, O 1.93, O 1.98", "X's_neighbours_Å": "Ta 1.91, Ta 1.98", "angles_at_X_from_M_degrees": [105], "distances_Å": {"M–X": 1.98}, "Bader_charges": {"M": 2.93, "X": -1.16}, "gap_at_Γ_eV": {"r²SCAN+rVV10": 3.66, "PBE0-D3(BJ)": 5.48}}, "before the top": {"distances_Å": {"M–X": 1.98, "M–Y": 3.85, "Y–H": 0.75, "X–H": 2.35}, "Bader_charges": {"M": 2.93, "X": -1.17, "Y": -0.03, "H": 0.05}, "Y's_neighbours_Å": "H 0.75", "gap_at_Γ_eV": {"r²SCAN+rVV10": 3.67, "PBE0-D3(BJ)": 5.48}}, "top": {"distances_Å": {"M–X": 2.11, "M–Y": 3.25, "Y–H": 1.13, "X–H": 1.14}, "Bader_charges": {"M": 2.92, "X": -1.25, "Y": -0.48, "H": 0.51}, "other_bonds_changed": {"made": {"Ta–H(Y)": 1}}, "gap_at_Γ_eV": {"r²SCAN+rVV10": 3.23, "PBE0-D3(BJ)": 4.86}}, "products": {"distances_Å": {"M–X": 2.17, "M–Y": 2.0, "Y–H": 2.47, "X–H": 0.97}, "Bader_charges": {"M": 2.87, "X": -1.31, "Y": -0.51, "H": 0.68}, "Y's_neighbours_Å": "Ta 1.96, Ta 2.00", "other_bonds_changed": {"made": {"Ta–H(Y)": 1}}, "gap_at_Γ_eV": {"r²SCAN+rVV10": 3.65, "PBE0-D3(BJ)": 5.45}}, "atoms_about_M_at_the_top_Å": "Ta(M) 0.00 0.00 0.00; O 1.04 0.37 1.45; O -0.32 1.76 -0.48; O 1.47 -0.71 -0.96; O -1.40 -0.93 0.91; O(X) -1.22 -0.68 -1.57; H(H) -1.36 0.24 -2.23; Ta -2.39 -2.03 -0.61; H(Y) -1.24 1.24 -2.73; O -0.87 -3.38 -0.61; Ta -1.18 2.97 -1.72; O -3.91 -0.85 -0.92; O 0.70 -0.05 -4.06; O -2.96 2.53 -1.56; O 0.58 3.43 -2.59; O -2.07 -0.85 -4.70; O -1.58 3.87 -3.47", "rates": {"25 °C": {"log10_prefactor_per_s": 13.4, "log10_rate_once_there_per_s": 1.1, "log10_rate_at_1_bar_per_s": -5.0, "its_range_over_the_methods": [-7.3, -4.9], "free_energy_of_reaction_eV": 0.71}, "400 °C": {"log10_prefactor_per_s": 12.7, "log10_rate_once_there_per_s": 7.3, "log10_rate_at_1_bar_per_s": 1.3, "its_range_over_the_methods": [0.3, 1.4], "free_energy_of_reaction_eV": 1.2}, "900 °C": {"log10_prefactor_per_s": 12.4, "log10_rate_once_there_per_s": 9.3, "log10_rate_at_1_bar_per_s": 3.5, "its_range_over_the_methods": [2.9, 3.5], "free_energy_of_reaction_eV": 1.85}}}}, {"cell": 3, "atoms_M_and_X": [88, 32], "chosen_for": "being typical", "outcome": "The path has one saddle. The products' lowest form is 1.00 eV under the path's own end. M and X stay bonded in the products.", "over_the_free_gas_and_the_bare_film_eV": {"before the top": {"r²SCAN+rVV10": -0.05, "r²SCAN": 0.07, "rev-vdW-DF2": 0.0, "PBE0-D3(BJ)": -0.07}, "top": {"r²SCAN+rVV10": 2.33, "r²SCAN": 2.46, "rev-vdW-DF2": 2.36, "PBE0-D3(BJ)": 2.26}, "products": {"r²SCAN+rVV10": 1.21, "r²SCAN": 1.35, "rev-vdW-DF2": 1.18, "PBE0-D3(BJ)": 1.23}}, "barrier_eV": {"r²SCAN+rVV10": 2.38, "r²SCAN": 2.39, "rev-vdW-DF2": 2.36, "PBE0-D3(BJ)": 2.33}, "r²SCAN+rVV10": {"zero-point_energies_to_add_eV": {"before the top": 0.07, "top": 0.21, "products": 0.25}, "top's_imaginary_wavenumber_with_the_rest_of_the_film_held_per_cm": 337, "bare_film": {"M's_neighbours_Å": "O 1.91, O 1.93, O 1.94, O 2.02, O 2.08, O 2.14", "X's_neighbours_Å": "Ta 1.80, Ta 2.02", "angles_at_X_from_M_degrees": [167], "distances_Å": {"M–X": 2.02}, "Bader_charges": {"M": 2.99, "X": -1.13}, "gap_at_Γ_eV": {"r²SCAN+rVV10": 3.66, "PBE0-D3(BJ)": 5.48}}, "before the top": {"distances_Å": {"M–X": 2.02, "M–Y": 3.87, "Y–H": 0.75, "X–H": 2.83}, "Bader_charges": {"M": 2.99, "X": -1.13, "Y": 0.01, "H": -0.01}, "Y's_neighbours_Å": "H 0.75", "gap_at_Γ_eV": {"r²SCAN+rVV10": 3.66, "PBE0-D3(BJ)": 5.47}}, "top": {"distances_Å": {"M–X": 2.29, "M–Y": 1.8, "Y–H": 1.58, "X–H": 0.99}, "Bader_charges": {"M": 2.82, "X": -1.22, "Y": -0.4, "H": 0.64}, "gap_at_Γ_eV": {"r²SCAN+rVV10": 3.02, "PBE0-D3(BJ)": 4.63}}, "products": {"distances_Å": {"M–X": 2.15, "M–Y": 2.01, "Y–H": 3.07, "X–H": 0.97}, "Bader_charges": {"M": 2.92, "X": -1.24, "Y": -0.44, "H": 0.65}, "Y's_neighbours_Å": "Ta 1.91, Ta 2.01", "other_bonds_changed": {"made": {"Ta–H(Y)": 1}}, "gap_at_Γ_eV": {"r²SCAN+rVV10": 3.65, "PBE0-D3(BJ)": 5.47}}, "atoms_about_M_at_the_top_Å": "Ta(M) 0.00 0.00 0.00; H(Y) -1.49 0.99 0.20; O -0.04 -1.71 0.79; O -1.21 -0.57 -1.42; O 1.73 -0.04 -1.07; O 1.48 1.25 0.97; O -0.46 0.52 2.05; O(X) -0.08 2.02 -1.09; H(H) -0.70 2.24 -0.35; Ta -2.22 0.48 2.93; O -0.30 3.54 1.96; Ta -0.32 3.39 -2.39; O -3.09 2.01 1.95; O -0.22 2.08 -3.81; O -0.80 4.45 -0.78; O 1.42 3.98 -2.77", "rates": {"25 °C": {"log10_prefactor_per_s": 9.5, "log10_rate_once_there_per_s": -30.7, "log10_rate_at_1_bar_per_s": -35.3, "its_range_over_the_methods": [-37.6, -34.2], "free_energy_of_reaction_eV": 1.77}, "400 °C": {"log10_prefactor_per_s": 10.2, "log10_rate_once_there_per_s": -7.6, "log10_rate_at_1_bar_per_s": -12.0, "its_range_over_the_methods": [-13.0, -11.5], "free_energy_of_reaction_eV": 2.27}, "900 °C": {"log10_prefactor_per_s": 10.3, "log10_rate_once_there_per_s": 0.1, "log10_rate_at_1_bar_per_s": -4.1, "its_range_over_the_methods": [-4.7, -3.9], "free_energy_of_reaction_eV": 2.94}}}, "doubts": ["Some of these results are doubtful; see the notes after them."], "notes_on_the_results": {"doubts": ["The path's own end is only 0.13 eV under its top, so the way on to the products' lowest form may pass higher."]}}], "run_times": ["r²SCAN+rVV10 relaxation of the film alone, in VASP, 3 runs (105 atoms): 464 to 549 s each on 16 vCPUs (AMD EPYC).", "a search for the reaction's paths with the learned potential PET-MAD and D3(BJ), 3 runs (107 atoms): 4,180 to 6,131 s each on 8 vCPUs (AMD EPYC).", "r²SCAN+rVV10 search for the saddle and its two sides, in VASP, with the learned potential PET-MAD choosing the steps, 6 runs (107 atoms): 1,771 to 6,847 s each on 16 vCPUs (AMD EPYC, Intel Xeon).", "r²SCAN+rVV10 relaxation of the products, in VASP, with the learned potential PET-MAD choosing the steps, 5 runs (107 atoms): 361 to 695 s each on 16 vCPUs (AMD EPYC, Intel Xeon).", "single points in r²SCAN+rVV10, then rev-vdW-DF2, then r²SCAN, then PBE0-D3(BJ), in VASP, 19 runs (2 to 107 atoms): 162 to 5,028 s each on 16 vCPUs (AMD EPYC, Intel Xeon).", "r²SCAN+rVV10 vibrations of the reacting atoms, by finite differences, in VASP, 20 runs (105 to 107 atoms): 815 to 2,606 s each on 16 vCPUs (AMD EPYC, Intel Xeon).", "r²SCAN+rVV10 single points with no spin, opposed spins and as a triplet, in VASP, 10 runs (107 atoms): 1,022 to 6,311 s each on 16 vCPUs (AMD EPYC, Intel Xeon).", "r²SCAN+rVV10 relaxation of the film once the gas is taken out, in VASP, with the learned potential PET-MAD choosing the steps, 5 runs (105 atoms): 354 to 552 s each on 16 vCPUs (AMD EPYC, Intel Xeon).", "r²SCAN+rVV10 relaxation and vibrations of the free gas, in VASP (2 atoms): 198 s on 16 vCPUs (AMD EPYC)."]}